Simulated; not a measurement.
{"material": "ZrO2 with Ga on 6.25% of the cation sites and compensating vacancies on 1.56% of the O sites, stress-free", "series": ["Fluorite oxides with 2 Ga on cation sites and 1 anion vacancy, in a cell of 32 formula units, stress-free: the host changes", "ZrO2 with 2 X on cation sites and 1 anion vacancy, in a cell of 32 formula units, stress-free: the element X changes", "ZrO2 with 2n Ga on cation sites and n anion vacancies, in a cell of 32 formula units, stress-free: the number n changes"], "method": "Plane-wave PAW DFT in our DFT code, with static nuclei, in a neutral periodic cell of 32 formula units, Zr30Ga2O63. Structures were searched with the learned potential PET-MAD, which also proposed the steps, and relaxed on r²SCAN+rVV10's forces at the k-point (¼, ¼, ¼). Values in r²SCAN, PBEsol and LDA are each relaxed again in that functional, on its own lattice, and HSE06's are single points on the r²SCAN+rVV10 structures. Energies, gaps and charges are taken on four k-points that include Γ, after a search for lower electronic states, which also tries spin in the main method, and in the others if the gap is narrow. A gap is between the last filled and the first empty level there, a defect's included. The smooth cutoff is centred at 570 eV, or 510 eV in HSE06. The cell's edges are free and its angles held. The polar phase's long axis is a, its polar and spacer layers alternate along b, and its polar axis is c. Space groups are those of the pure oxides. The starting state was tested for a plateau by relaxing its atoms further, towards 0.001 eV/Å, and then its cell if they moved, and any fall of over 0.5 meV per formula unit was kept. The reversed states and any minimum on a route weren't tested so. The cations are in one fixed quasi-random arrangement. Coordinations are Hoppe's effective ones, with their weighted bond lengths. The dopants' and vacancies' sites aren't searched again in the reversed state, so it can differ in energy. Uniform reversal is a climbing elastic band on which the rows of anions along c are held in step, as is the ions' net shift along a and b. The atoms are otherwise free. A barrier is its top over the starting state. That top wasn't tested for a second unstable direction, so a lower way may lie beside it. The polarisation is half the charge that a reversal moves along c, by Berry phases. Those phases, and the images' and the reversed state's energies, are at (¼, ¼, ¼). The steepest slope is the field along c at which the band's own path would run downhill throughout. Nothing is relaxed in a field, so it only estimates the intrinsic coercive field. Real films switch by nuclei and moving walls, at lower fields. The free path holds no atoms, and its barrier depends on the cell's size. It was searched with PET-MAD, on which its way between the saddles rests. The other methods have only the saddle that is highest in the main one.", "known_errors": ["The checks against measurements give mean differences, for r²SCAN+rVV10 unless another method is named. Our marks were set beforehand. A value's is in brackets, and changes between compositions or stresses have to be within 50% of their size, with 80% going the right way.", "The polarisation by the tetragonal route, against spontaneous ones inferred from Y-doped HfO2 films: 12% off on 3 values (mark 20%). This met our marks.", "That polarisation, against √3 times the remanent one of (111) HfO2 films with Ce, Y or Zr: 2.1 times as large on 5 values (mark 20%); the changes are 46% off; 2 of 2 go the right way. This missed our marks. A remanent value counts only the part of a film that is polar and switches.", "The steepest slope of a uniform reversal's energy against its polarisation, on the route where it's least, against the coercive fields along c of (111) HfO2 films with Ce, Y or Zr: 7.7 times as large on 5 values (mark 50%). This missed our marks. Films switch by nuclei and moving walls.", "Barriers have no measured values. Other dopants weren't checked, nor the effects of vacancies or strain.", "VASP's r²SCAN+rVV10 differs by 4% on 22 barriers (of 74 meV per formula unit on average).", "In undoped crystals, on 24 barriers (of 106 meV per formula unit on average), the differences from the RPA are 5% for r²SCAN+rVV10, 7% for r²SCAN, 5% for PBEsol, 9% for LDA and 12% for HSE06.", "The free path is searched twice, the second time harder, and the lower sound one is kept. ", "Our DFT code warns that the Berry phases' mesh is coarse, but 2×2×4 k-points changed 15 polarisations by 0.3% at most.", "Another quasi-random arrangement of the dopants changed 48 uniform barriers by 11% on average, and 37 meV per formula unit at most."], "starting_state": {"r²SCAN+rVV10": {"a_b_c_A": [5.261, 5.051, 5.078], "volume_per_cation_site_A3": 33.73, "by_element": {"Ga": {"coordination": 4.9, "bond_A": 1.957, "bader_charge_e": 2.0}, "Zr": {"coordination": 6.6, "bond_A": 2.139, "bader_charge_e": 2.69}, "O": {"coordination": 3.3, "bond_A": 2.127, "bader_charge_e": -1.34}}, "mean_anion_shifts_from_fluorite_A": {"tetragonal_along_a": 0.352, "polar_along_c": 0.238, "antipolar_along_c": 0.236}}, "gap_eV": {"r²SCAN+rVV10": 4.02, "HSE06": 5.14}}, "uniform_reversal": {"by the tetragonal structure": {"motion": "The threefold oxygens go back through their fluorite sites, and the same layers end polar.", "no_band_to_a_reversed_state": "In r²SCAN+rVV10 the reversed state relaxed to a structure nearer to the tetragonal phase. It ended 0.14 Å rms from the pure tetragonal phase, with 0 atoms over 0.7 Å from its sites, and 7% of the way to the polar phase.", "barrier_to_the_tetragonal_phase_meV_per_formula_unit": {"r²SCAN+rVV10": 9.7, "HSE06": 9.8}, "r²SCAN+rVV10": {"tetragonal_minimum": "yes", "anions'_mean_travel_against_the_cations_A": 0.217, "effective_charge_of_an_anion_over_that_travel_e": -1.97, "images": {"charge_switched_uC_per_cm2": [0.0, 5.8, 11.9, 18.5, 24.3, 31.4, 40.1], "energy_meV_per_formula_unit": [0.0, 2.5, 7.2, 9.8, 7.6, 0.2, -4.9], "largest_force_left_eV_per_A": 0.03}}, "top": {"r²SCAN+rVV10": {"a_b_c_A": [5.235, 5.071, 5.082], "volume_per_cation_site_A3": 33.73, "by_element": {"Ga": {"coordination": 4.1, "bond_A": 1.902, "bader_charge_e": 1.99}, "Zr": {"coordination": 6.3, "bond_A": 2.134, "bader_charge_e": 2.69}, "O": {"coordination": 3.1, "bond_A": 2.119, "bader_charge_e": -1.34}}, "mean_anion_shifts_from_fluorite_A": {"tetragonal_along_a": 0.316, "polar_along_c": 0.133, "antipolar_along_c": 0.114}}, "gap_eV": {"r²SCAN+rVV10": 4.19, "HSE06": 5.31}}}, "with the layers changing roles": {"motion": "The spacer layers turn polar as the polar ones turn into spacers. Halfway is the Pbcn structure, or the tetragonal one where the antipolar shift vanishes.", "barrier_meV_per_formula_unit": {"r²SCAN+rVV10": 29.4, "r²SCAN": 26.9, "PBEsol": 30.1, "LDA": 31.3, "HSE06": 27.4}, "polarisation_uC_per_cm2": {"r²SCAN+rVV10": 43.3, "r²SCAN": 40.9, "PBEsol": 44.7, "LDA": 46.4}, "steepest_slope_as_a_field_there_and_back_MV_per_cm": {"r²SCAN+rVV10": [6.6, 3.4], "r²SCAN": [5.3, 2.5], "PBEsol": [6.2, 3.5], "LDA": [9.1, 5.6]}, "reversed_state's_energy_meV_per_formula_unit": {"r²SCAN+rVV10": 22.1, "r²SCAN": 20.8, "PBEsol": 21.6, "LDA": 24.8}, "antipolar_shift_near_halfway_A": {"r²SCAN+rVV10": 0.02, "r²SCAN": 0.01, "PBEsol": 0.02, "LDA": 0.01}, "r²SCAN+rVV10": {"anions'_mean_travel_against_the_cations_A": 0.471, "effective_charge_of_an_anion_over_that_travel_e": -1.97, "images": {"charge_switched_uC_per_cm2": [0.0, 5.5, 10.8, 15.8, 20.8, 26.1, 31.8, 40.7, 49.7, 57.2, 64.1, 70.1, 75.9, 81.4, 86.6], "energy_meV_per_formula_unit": [0.0, 2.2, 6.5, 10.7, 12.2, 11.2, 7.3, 4.1, 9.9, 19.9, 27.1, 29.4, 27.6, 24.1, 22.1], "largest_force_left_eV_per_A": 0.07}}, "top": {"r²SCAN+rVV10": {"a_b_c_A": [5.26, 5.071, 5.08], "volume_per_cation_site_A3": 33.87, "by_element": {"Ga": {"coordination": 4.6, "bond_A": 1.944, "bader_charge_e": 2.0}, "Zr": {"coordination": 6.2, "bond_A": 2.129, "bader_charge_e": 2.69}, "O": {"coordination": 3.1, "bond_A": 2.118, "bader_charge_e": -1.34}}, "mean_anion_shifts_from_fluorite_A": {"tetragonal_along_a": 0.331, "polar_along_c": -0.137, "antipolar_along_c": 0.14}}, "gap_eV": {"r²SCAN+rVV10": 4.06, "HSE06": 5.16}}}, "across the cation planes": {"motion": "The threefold oxygens go on through a plane of cations, by the Pbcm structure. That moves charge the opposite way to the other two routes.", "barrier_meV_per_formula_unit": {"r²SCAN+rVV10": 124.1, "r²SCAN": 137.4, "PBEsol": 126.0, "LDA": 122.0, "HSE06": 156.6}, "polarisation_uC_per_cm2": {"r²SCAN+rVV10": 71.8, "r²SCAN": 73.2, "PBEsol": 70.9, "LDA": 71.3}, "steepest_slope_as_a_field_there_and_back_MV_per_cm": {"r²SCAN+rVV10": [14.5, 12.5], "r²SCAN": [15.4, 13.2], "PBEsol": [14.8, 13.0], "LDA": [15.4, 13.7]}, "reversed_state's_energy_meV_per_formula_unit": {"r²SCAN+rVV10": 9.9, "r²SCAN": 9.4, "PBEsol": 8.4, "LDA": 9.5}, "r²SCAN+rVV10": {"anions'_mean_travel_against_the_cations_A": 0.764, "effective_charge_of_an_anion_over_that_travel_e": -2.01, "images": {"charge_switched_uC_per_cm2": [0.0, 7.8, 17.9, 32.7, 51.8, 75.1, 94.4, 111.7, 125.7, 136.1, 143.6], "energy_meV_per_formula_unit": [0.0, 6.0, 30.3, 71.5, 105.6, 124.0, 109.0, 75.5, 40.2, 16.5, 9.9], "largest_force_left_eV_per_A": 0.05}}, "top": {"r²SCAN+rVV10": {"a_b_c_A": [5.271, 4.981, 5.008], "volume_per_cation_site_A3": 32.87, "by_element": {"Ga": {"coordination": 5.2, "bond_A": 1.979, "bader_charge_e": 1.99}, "Zr": {"coordination": 6.2, "bond_A": 2.129, "bader_charge_e": 2.67}, "O": {"coordination": 3.1, "bond_A": 2.106, "bader_charge_e": -1.34}}, "mean_anion_shifts_from_fluorite_A": {"tetragonal_along_a": 0.366, "polar_along_c": 0.629, "antipolar_along_c": 0.628}}, "gap_eV": {"r²SCAN+rVV10": 3.82, "HSE06": 4.94}}}}, "easiest_uniform_route": {"r²SCAN+rVV10": "with the layers changing roles", "r²SCAN": "with the layers changing roles", "PBEsol": "with the layers changing roles", "HSE06": "with the layers changing roles"}, "lowest_free_path_found": {"search": "PET-MAD relaxed 8 paths, towards 2 reversed states. The one that was kept, by its r²SCAN+rVV10 top, began as the route with the layers changing roles, taken as a moving front. It has 2 high summits in PET-MAD, of which r²SCAN+rVV10 refined 1.", "barrier_meV_per_formula_unit": {"r²SCAN+rVV10": 24.1, "r²SCAN": 22.1, "PBEsol": 24.3, "LDA": 26.4, "HSE06": 21.5}, "r²SCAN+rVV10": {"barrier_eV_per_cell": 0.77, "barrier_over_the_lowest_uniform_one": 0.82, "rows_of_oxygen_at_the_top": {"under a fifth of the way": 0, "on their way": 5, "over four fifths of the way": 11}}, "top": {"r²SCAN+rVV10": {"a_b_c_A": [5.267, 5.063, 5.082], "volume_per_cation_site_A3": 33.88, "by_element": {"Ga": {"coordination": 4.6, "bond_A": 1.936, "bader_charge_e": 2.0}, "Zr": {"coordination": 6.3, "bond_A": 2.133, "bader_charge_e": 2.69}, "O": {"coordination": 3.2, "bond_A": 2.12, "bader_charge_e": -1.34}}, "mean_anion_shifts_from_fluorite_A": {"tetragonal_along_a": 0.345, "polar_along_c": -0.173, "antipolar_along_c": 0.182}}, "gap_eV": {"r²SCAN+rVV10": 3.99, "HSE06": 5.09}}}, "changes": {"from": "ZrO2, stress-free", "the barrier to uniform reversal with the layers changing roles, in meV per formula unit": "Not compared, as the two cases' bands pass by different structures halfway.", "the barrier to uniform reversal across the cation planes, in meV per formula unit": {"r²SCAN+rVV10": -5.0, "r²SCAN": -5.0, "PBEsol": -8.8, "LDA": -8.7, "HSE06": -7.2, "methods_agree_on_the_sign": "yes"}, "the barrier on the lowest free path found, in meV per formula unit": {"r²SCAN+rVV10": -18.1, "r²SCAN": -18.7, "PBEsol": -17.3, "LDA": -11.9, "HSE06": -19.4, "methods_agree_on_the_sign": "yes", "note": "The two paths lead to different reversed states, by different routes, which the methods can rank differently. The two paths differ in kind, as only one has its rows in step at its top."}, "the polarisation that reverses across the cation planes, in μC/cm²": {"r²SCAN+rVV10": 5.3, "r²SCAN": 5.4, "PBEsol": 4.7, "LDA": 5.2, "methods_agree_on_the_sign": "yes"}}, "r²SCAN+rVV10_structure_at_the_top_with_the_layers_changing_roles": {"cell_A": [[10.519, 0.0, 0.0], [0.0, 10.142, 0.0], [0.0, 0.0, 10.159]], "fractional_positions": {"Ga": "0.0027 0.0029 0.0143; 0.2307 0.5049 0.2731", "Zr": "0.0115 0.9927 0.5302; 0.9956 0.2433 0.2618; 0.9913 0.2504 0.7783; 0.0081 0.4992 0.0240; 0.0138 0.4938 0.5187; 0.9938 0.7578 0.2667; 0.9776 0.7535 0.7707; 0.2391 0.0061 0.2714; 0.2584 0.0189 0.7544; 0.2583 0.2709 0.0391; 0.2624 0.2648 0.5202; 0.2410 0.4975 0.7745; 0.2600 0.7494 0.0308; 0.2616 0.7426 0.5114; 0.5018 0.9958 0.0298; 0.5081 0.9903 0.5264; 0.4963 0.2527 0.2792; 0.4867 0.2600 0.7850; 0.5107 0.4975 0.0318; 0.5151 0.4941 0.5267; 0.4937 0.7489 0.2764; 0.4830 0.7564 0.7778; 0.7416 0.9941 0.2765; 0.7357 0.9946 0.7772; 0.7567 0.2491 0.0265; 0.7639 0.2513 0.5266; 0.7490 0.4933 0.2753; 0.7387 0.4903 0.7770; 0.7560 0.7562 0.0280; 0.7603 0.7508 0.5224", "O": "0.1592 0.1297 0.1368; 0.0807 0.1057 0.3742; 0.1657 0.1118 0.6106; 0.0834 0.0846 0.8676; 0.1013 0.3733 0.1467; 0.1597 0.3779 0.3945; 0.1068 0.3626 0.6485; 0.1406 0.3706 0.8990; 0.1655 0.6126 0.1335; 0.0861 0.6171 0.3753; 0.1690 0.6044 0.6201; 0.0892 0.6339 0.8838; 0.0992 0.8718 0.1066; 0.1476 0.8652 0.3890; 0.1084 0.8712 0.6710; 0.4110 0.1491 0.1234; 0.3368 0.1334 0.3799; 0.4097 0.1292 0.6402; 0.3261 0.1595 0.8766; 0.3526 0.4004 0.1655; 0.4131 0.3632 0.4175; 0.3573 0.3835 0.6565; 0.3907 0.3942 0.9068; 0.4184 0.6557 0.1115; 0.3382 0.6241 0.3682; 0.4192 0.6400 0.6225; 0.3284 0.6494 0.8694; 0.3512 0.8900 0.1486; 0.3982 0.8729 0.3981; 0.3551 0.8793 0.6409; 0.3734 0.8931 0.8960; 0.6598 0.1060 0.1246; 0.5829 0.1028 0.3745; 0.6677 0.1005 0.6193; 0.5764 0.1040 0.8734; 0.6063 0.3639 0.1508; 0.6557 0.3642 0.3992; 0.6068 0.3587 0.6516; 0.6397 0.3625 0.9026; 0.6653 0.6064 0.1236; 0.5893 0.6042 0.3721; 0.6742 0.5989 0.6181; 0.5775 0.6030 0.8673; 0.6005 0.8653 0.1487; 0.6461 0.8621 0.3990; 0.6041 0.8594 0.6498; 0.6351 0.8633 0.9006; 0.9126 0.1271 0.1136; 0.8334 0.1423 0.3688; 0.9192 0.1395 0.6231; 0.8260 0.1495 0.8639; 0.8552 0.3750 0.1476; 0.9054 0.3794 0.3952; 0.8582 0.3818 0.6502; 0.8938 0.3866 0.8985; 0.9119 0.6357 0.1246; 0.8391 0.6415 0.3710; 0.9192 0.6415 0.6200; 0.8290 0.6436 0.8712; 0.8466 0.8708 0.1594; 0.8993 0.8830 0.4009; 0.8528 0.8826 0.6497; 0.8959 0.8897 0.9055"}}, "run_times": ["tighter r²SCAN+rVV10 relaxations of the phases in our DFT code, 12 runs (95 atoms): 43 to 169 s each on 8 vCPUs (AMD EPYC, Intel Xeon).", "one route's r²SCAN+rVV10 relaxations and elastic bands in our DFT code, with starts and steps from PET-MAD, 3 runs (95 atoms): 798 to 1,956 s each on 4 vCPUs (AMD EPYC).", "a search for paths with PET-MAD, and its r²SCAN+rVV10 saddles in our DFT code (95 atoms): 675 s on 8 vCPUs (AMD EPYC).", "a search for paths with PET-MAD, and its r²SCAN+rVV10 saddles in our DFT code (95 atoms): 1,225 s on 16 vCPUs (AMD EPYC).", "r²SCAN+rVV10 single points in our DFT code, with a search for lower electronic states and Bader charges (95 atoms): 868 s on 8 vCPUs (AMD EPYC).", "the phases, bands and saddle relaxed again in r²SCAN, in our DFT code, with steps from PET-MAD (95 atoms): 1,271 s on 4 vCPUs (AMD EPYC).", "tighter r²SCAN relaxations of the phases in our DFT code (95 atoms): 159 s on 8 vCPUs (AMD EPYC).", "r²SCAN single points in our DFT code, with a search for lower electronic states (95 atoms): 384 s on 8 vCPUs (AMD EPYC).", "the phases, bands and saddle relaxed again in PBEsol, in our DFT code, with steps from PET-MAD (95 atoms): 930 s on 4 vCPUs (AMD EPYC).", "tighter PBEsol relaxations of the phases in our DFT code (95 atoms): 117 s on 8 vCPUs (AMD EPYC).", "PBEsol single points in our DFT code, with a search for lower electronic states (95 atoms): 109 s on 8 vCPUs (AMD EPYC).", "the phases, bands and saddle relaxed again in LDA, in our DFT code, with steps from PET-MAD (95 atoms): 1,366 s on 4 vCPUs (AMD EPYC).", "tighter LDA relaxations of the phases in our DFT code (95 atoms): 243 s on 8 vCPUs (Intel Xeon).", "LDA single points in our DFT code, with a search for lower electronic states (95 atoms): 80 s on 8 vCPUs (AMD EPYC).", "HSE06 single points in our DFT code, with a search for lower electronic states (95 atoms): 56 s on one H200.", "r²SCAN+rVV10 single points in our DFT code, with a search for lower electronic states and Berry phases (95 atoms): 1,034 s on 8 vCPUs (AMD EPYC).", "r²SCAN single points in our DFT code, with a search for lower electronic states and Berry phases (95 atoms): 1,068 s on 8 vCPUs (AMD EPYC).", "PBEsol single points in our DFT code, with a search for lower electronic states and Berry phases (95 atoms): 228 s on 8 vCPUs (AMD EPYC).", "LDA single points in our DFT code, with a search for lower electronic states and Berry phases (95 atoms): 188 s on 8 vCPUs (AMD EPYC).", "r²SCAN+rVV10 single points in our DFT code, with a search for lower electronic states, 2 runs (95 atoms): 110 to 127 s each on 8 vCPUs (AMD EPYC).", "HSE06 single points in our DFT code, with a search for lower electronic states (95 atoms): 12 s on one H100."]}